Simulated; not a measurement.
{"fragment": "NH2", "formula": "H2N", "covered_by": "acac*, 2 in the cell, or 1.3 a nm²", "abbreviations": {"acac": "acetylacetonate, C5H7O2"}, "face": "Rh(111)", "about": "Part of a network of reactions for the thermal atomic layer deposition of Rh on itself. The slab was cut from the crystal at rev-vdW-DF2's lattice (a = 3.811 Å), and is 6.6 Å thick, with its lowest 50% of atoms held. In rev-vdW-DF2's tests of this slab with Cl, CO and an adatom, a finer k-mesh than the energies' moved an energy of adsorption by up to 0.01 eV (0.6%), a wider cell (where the site was the same) by 0.04 eV (2.1%), and more held layers by 0.06 eV (3.0%), where the percentages are of those energies' mean size. The clean slab has no moment in rev-vdW-DF2, but r²SCAN+rVV10 has a magnetic state that is 3 meV an atom lower, which isn't used.", "method": "Plane-wave PAW DFT in our DFT code. rev-vdW-DF2 made the structures and vibrations, from starts that learned potentials proposed, and r²SCAN+rVV10, optB88-vdW and RPBE are single points on those structures. optB88-vdW is close kin to rev-vdW-DF2, so their agreement shows little. RPBE has no dispersion, so it binds large fragments too weakly, to the slab and to each other. A star marks what is adsorbed. Energies are electronic, with no zero-point energy unless they say so. PET-MAD ran with D3 dispersion. The slab is Rh100, with its lowest 50 atoms held, in a cell of 1.57 nm² by 25 Å, with a dipole correction. Its k-mesh is 2×2 shifted for structures and 3×3 for energies, which are extrapolated from a Gaussian smearing of 0.2 eV. Each energy had a search for lower electronic states. rev-vdW-DF2's also tested for a magnet, and the other methods have spin only where it found one. In a bond or a structure the slab's atoms are marked (s) and the layer's (l), and z is from the slab's highest atom under the layer alone. Atoms count as bonded within 1.22 times the sum of their covalent radii plus 0.1 Å, and hollows of different stacking aren't told apart. Wavenumbers are with the slab held still, so by the reduced mass the stretch of a bond to one of its atoms is too low, by up to about half where that atom is much the lighter. The layer is held still too, so the stretch of a heavy atom's bond to one of its light atoms can be several times too low. The layer's copies are spectators, and whatever the equation names is added to them. Every structure has that same count, which stay whole on the slab but are arranged anew, and its energy is taken against the layer alone, as its own search arranged it, which needn't be the lowest way. What is added can squeeze the spectators into the rest of a small cell, which can cost more than on a wide face at this coverage. Only a metal atom that is added, bare or in a complex, may bond to spectators, and not if one of its ligands is their like. Any other bond to one counts as another species, and so as another step. Whether such a layer would form, or last at a process's temperature, isn't tested here.", "the_layer_alone_in_rev-vdW-DF2": {"copies_by_their_bonds": {"C to 1 Rh (×3); O to 1 Rh; O to 2 Rh": 2}}, "known_errors": ["Against 9 binding energies of H, O and small molecules on Ru, Rh and Ir, derived from measurements, the mean absolute error was 0.33 eV (29% of the mean size) in rev-vdW-DF2, 0.49 (43%) in r²SCAN+rVV10, 0.33 (29%) in optB88-vdW and 0.29 (25%) in RPBE. In rev-vdW-DF2, all of them were too strong. RPBE's error is mostly that of NH₃ and two alkanes, which it binds too weakly or not at all. In rev-vdW-DF2, 7 differences between them of over 0.2 eV (0.61 on average) were 25% off, and 100% had the right sign. So rev-vdW-DF2 missed our pass mark (0.2 eV and 25%, with differences under 50% off and 85% right in sign). Trends between faces are barely tested. No measured case had a halogen, a precursor or a large ligand, or was on Mo or a compound.", "That check is of clean faces. Among spectators only two values were checked, water's binding among O on Ru and CO's barrier to burning among O on Rh (with 0.44 of a layer, against the measured 0.5), and the mean absolute error was 0.18 eV (20% of the mean size) in rev-vdW-DF2, 0.33 (37%) in r²SCAN+rVV10, 0.18 (21%) in optB88-vdW and 0.27 (30%) in RPBE. These are too few for a pass.", "A lower arrangement may exist. A fragment that is no step's reactant has seldom had such a start.", "Of 161 random states and tops on covered faces, a search twice as long from another seed found one lower by over 0.1 eV for 29 (18%), by 1.12 eV at most, and only a higher one for 25. It found one for 1 of the 2 that had none.", "In 14 random cases with no spin in the narrower cells, VASP's r²SCAN+rVV10 gave the saddles' heights over their two ends within 0.008 eV of this program's on average (1.0% of their mean size), and 0.04 eV at worst."], "search": "The learned potential PET-MAD relaxed 56 starts, and then 32 changes to the lowest. Another learned potential relaxed the lowest again. DFT relaxed 4 of the proposed structures.", "reaction": "NH3(g) → NH2* + 0.5 H2(g)", "its_energy_eV": {"covered": {"rev-vdW-DF2": -0.51, "r²SCAN+rVV10": -0.6, "optB88-vdW": -0.51, "RPBE": 0.11, "range": "0.71 eV, 164% of their mean size (0.09 eV without RPBE)", "signs": "differ, but only by RPBE's"}, "clean": {"rev-vdW-DF2": -0.48, "r²SCAN+rVV10": -0.57, "optB88-vdW": -0.48, "RPBE": 0.08}}, "rise_from_the_clean_face_eV": {"rev-vdW-DF2": -0.02, "r²SCAN+rVV10": -0.03, "optB88-vdW": -0.03, "RPBE": 0.03, "range": "0.06 eV, of values near zero (0.01 eV without RPBE)", "signs": "too near zero to tell"}, "in_rev-vdW-DF2": {"bonded": "N to 2 Rh", "bonded_on_the_clean_face": "N to 2 Rh", "bonds_to_the_slab_Å": {"N1–Rh(s)": [2.06, 2.07]}, "own_bonds_Å": {"N1–H2": 1.03, "N1–H3": 1.02}, "bader_charge_e": -0.22, "bader_charges_e": {"N1": -0.98, "H2": 0.39, "H3": 0.37}, "work_function_eV": {"the_layer_alone": 4.63, "with_it": 4.44}, "wavenumbers_cm-1": "205 322 478 673 680 729 1478 3309 3412", "to_the_nearest_spectators_Å": ["H2–O(l) 2.31", "N1–H(l) 4.07"], "structure_Å": "N1 0.00 0.00 1.48; H2 -0.09 -0.85 2.05; H3 0.02 0.83 2.09; Rh(s) -1.30 0.08 -0.12; Rh(s) 1.35 0.02 -0.08; O(l) -1.43 -2.66 1.54; H(l) 3.93 0.35 2.49"}, "notes": ["Some of the clean face's values are from a cell of another width."], "run_times": ["a search for a fragment's layers with the learned potential PET-MAD (226 atoms): 5,466 s on 16 vCPUs (AMD EPYC).", "anneals by molecular dynamics, and relaxations with a learned potential, and not DFT (128 atoms): 128 s on one shared H100.", "relaxations with a learned potential, and not DFT, 2 runs (128 to 131 atoms): 1 to 2 s each on one shared H100.", "rev-vdW-DF2 relaxation of a slab in our DFT code, 9 runs (128 to 131 atoms): 183 to 633 s each on 16 vCPUs (AMD EPYC, Intel Xeon).", "rev-vdW-DF2 single point on a slab in our DFT code, with a search for lower electronic states, 3 runs (128 atoms): 55 to 999 s each on 16 vCPUs (AMD EPYC).", "a search for a fragment's poses with the learned potential PET-MAD (103 atoms): 96 s on 16 vCPUs (AMD EPYC).", "a search for a fragment's poses among spectators with the learned potential PET-MAD (131 atoms): 303 s on 16 vCPUs (Intel Xeon).", "r²SCAN+rVV10 single point on a slab in our DFT code, with a search for lower electronic states, 2 runs (128 to 131 atoms): 390 to 434 s each on 16 vCPUs (AMD EPYC).", "optB88-vdW single point on a slab in our DFT code, with a search for lower electronic states, 2 runs (128 to 131 atoms): 114 to 165 s each on 16 vCPUs (AMD EPYC).", "RPBE single point on a slab in our DFT code, with a search for lower electronic states, 2 runs (128 to 131 atoms): 92 to 96 s each on 16 vCPUs (AMD EPYC).", "a run of our DFT code that needed more memory (131 atoms): 799 s on 16 vCPUs (AMD EPYC).", "rev-vdW-DF2 single point on a slab in our DFT code, with a search for lower electronic states (131 atoms): 1,518 s on 32 vCPUs (Intel Xeon).", "rev-vdW-DF2 force constants of an adsorbate by finite differences in our DFT code (131 atoms): 1,444 s on 16 vCPUs (Intel Xeon)."]}